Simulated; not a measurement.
{"material": "amorphous SiO₂/largely crystalline HfO₂ with an oxide layer of 50% Ca and 50% Ga", "family": "dipole layers between amorphous silica and largely crystalline hafnia", "design": {"dopant": "Ca", "codopant": "Ga", "share": 50}, "added_cations_1e14_per_cm2": {"Ca": 3.63, "Ga": 3.63}, "method": "Learned potentials made this structure. NEP89 quenched the two films, and PET-MAD relaxed them, and then, with every mass set to 25 u, melted the middle of the stack at 5000 K, held it at 3200 K for 4.5 ps, cooled it to 1400 K in 9 ps and then to 100 K, and relaxed it. r²SCAN at 500 eV (PAW, Γ point, dipole correction) then relaxed it for up to 12 steps, towards 0.12 eV/Å. Atoms tagged 0 stayed where the potentials put them, and those tagged 2 moved as one body. The undoped stacks' and crystalline oxides' values were calculated beforehand in the DFT code, with the same PAW files. A threshold shift is the vacuum step of a blank, which is the same stack with a layer of HfO₂, less this stack's.", "check_against_measurements": "This method missed its check: for six elements, differences between mean shifts were 0.32 V off, where 0.25 was allowed and predicting no change gives 0.44. That supports a large change's direction, and not its size. The other quantities are unchecked. No measured shift was compared for Ca. No measured shift was compared for Ga.", "limits": "There is no silicon channel, gate metal or fixed charge, and the layer was put at the interface by hand. The potentials have no explicit long-range electrostatics. PET-MAD's energies favour large dipoles more than r²SCAN's do, so it probably exaggerates differences between layers. The slab's free faces can set its gap. The melt's height is fixed by an assumed volume for each oxide, which the added thickness mostly repeats.", "note": "This is one small glass. Its step scatters from glass to glass by 0.6 to 1.2 V, depending on the layer, so only the mean of many is a prediction. A state's shares are as the DFT code divides it among the atoms, and another division would give other shares.", "zero_of_the_shifts": "The blank only adds HfO₂ to HfO₂, which should shift nothing, yet its vacuum step lies 0.26 ± 0.05 V from that of the stack with no layer, for an unknown cause. So the zero of these shifts is unsure by about that much, and those from the blank were mostly more negative than the measured ones.", "threshold_shift_of_all_cells_V": {"mean": -0.454, "standard_error": 0.081, "cells": 127, "mean_from_the_stack_with_no_layer": -0.193}, "r2SCAN": {"vacuum_step_hafnia_less_silica_eV": -0.54, "slab_gap_eV": 4.36, "highest_filled_state_shares": {"Si": 0.0, "O": 0.95, "Hf": 0.05, "Ca": 0.0, "Ga": 0.0}, "lowest_empty_state_shares": {"Si": 0.09, "O": 0.62, "Hf": 0.17, "Ca": 0.03, "Ga": 0.09}, "threshold_shift_V": -1.076, "largest_force_left_eV_per_angstrom": 0.097, "dopants": {"Ca": {"effective_coordination_number": 4.98, "oxygen_bond_angstrom": 2.359, "share_of_its_oxygens_on_Si": 0.29, "share_of_its_oxygens_on_Hf": 0.76}, "Ga": {"effective_coordination_number": 4.34, "oxygen_bond_angstrom": 1.888, "share_of_its_oxygens_on_Si": 0.29, "share_of_its_oxygens_on_Hf": 0.71}}, "Si_O_Si_bridges": 44, "oxygens_on_one_Si": 8, "O_O_bonds": 0}, "structure_from_the_learned_potentials": {"cell_angstrom": [10.5, 10.5, 29.0], "elements": "Si O Si O O O O O O Si O O O O Si Si O Si O Si O O O O Si O Si Si O O Si O O Si Si Si O O O Si O Si O O O Si Si Si Si O O O O O O O O O O O Si Si O O Si O O Si O O O O Hf O O O O O O O O O O O Hf Hf Hf O Hf O O O O O Hf Hf O O Hf O Hf O O O Hf O O O O Hf Hf O O Hf O O O O Hf Hf O O Hf Hf O O Hf O O Hf O O O Hf Hf O O O Hf O Hf O Hf O Ca O O Ca O Ga Ga O O Ca O O O O Ga Ga Ca O", "tags": "111010101100101011100001100001100000100110101101111001101110001000011100111121222112111212221112212122221211222122212111211211122111122112212222111111111111111111", "positions_angstrom": [[4.828, 9.762, 11.887], [10.316, 1.374, 10.59], [1.245, 8.346, 11.014], [9.895, 1.526, 6.392], [7.689, 10.102, 10.183], [2.95, 8.216, 5.67], [4.295, 8.972, 13.164], [3.954, 6.67, 9.094], [8.652, 2.98, 12.744], [10.444, 10.246, 13.102], [7.539, 0.433, 5.623], [5.524, 9.154, 5.595], [1.266, 6.927, 11.835], [8.316, 4.594, 8.035], [7.747, 9.554, 11.676], [4.426, 3.384, 8.917], [3.542, 2.988, 12.851], [7.191, 4.61, 9.206], [2.134, 2.292, 10.674], [0.412, 2.685, 6.935], [1.203, 8.597, 7.581], [1.874, 0.763, 8.559], [1.94, 2.366, 6.518], [7.157, 6.111, 9.873], [8.006, 6.418, 11.222], [10.326, 4.081, 6.37], [7.068, 9.426, 6.065], [8.041, 10.284, 8.664], [0.317, 2.795, 8.564], [5.002, 8.882, 10.496], [4.734, 3.126, 13.989], [9.375, 7.399, 7.615], [2.1, 6.208, 7.164], [9.219, 7.242, 5.998], [4.06, 9.236, 6.324], [2.875, 1.327, 7.369], [1.212, 0.644, 16.145], [3.12, 4.274, 8.589], [8.546, 5.795, 5.672], [7.372, 3.771, 12.13], [6.383, 10.159, 12.336], [1.636, 7.568, 6.391], [7.495, 5.385, 12.399], [5.764, 4.244, 8.564], [7.41, 3.604, 10.502], [3.56, 2.189, 11.433], [8.265, 1.59, 6.5], [3.975, 8.302, 9.364], [0.601, 5.622, 11.076], [4.599, 2.971, 10.468], [7.852, 7.944, 11.713], [0.289, 7.352, 5.465], [3.415, 0.221, 6.325], [9.52, 5.97, 10.916], [2.556, 8.634, 10.108], [9.588, 9.929, 8.329], [6.145, 3.176, 13.054], [4.026, 0.645, 11.596], [8.878, 10.299, 12.54], [7.849, 1.303, 8.079], [10.303, 8.498, 8.378], [2.657, 5.803, 8.638], [1.376, 5.685, 9.651], [7.112, 9.356, 7.697], [8.732, 4.411, 6.491], [4.313, 8.902, 7.875], [8.168, 8.371, 5.463], [1.021, 1.741, 9.588], [0.962, 9.553, 12.034], [0.016, 8.23, 9.951], [4.19, 2.051, 8.015], [7.878, 3.098, 5.999], [7.066, 6.531, 15.992], [4.878, 3.362, 18.78], [0.819, 5.667, 19.87], [9.582, 5.747, 17.64], [0.819, 4.245, 23.536], [3.174, 8.607, 18.761], [4.321, 4.245, 23.536], [0.82, 9.494, 23.536], [9.572, 1.836, 21.527], [8.247, 8.03, 16.984], [8.573, 6.701, 14.697], [7.82, 9.493, 23.535], [10.068, 7.784, 15.57], [3.174, 1.026, 16.053], [6.043, 6.95, 19.337], [4.322, 9.494, 23.536], [2.5, 6.854, 19.304], [6.071, 9.811, 21.716], [6.069, 1.838, 21.527], [9.572, 9.81, 21.715], [0.667, 8.185, 19.376], [7.416, 4.551, 16.076], [8.886, 3.952, 17.245], [2.57, 8.343, 23.107], [4.317, 7.053, 23.474], [9.598, 10.27, 18.09], [9.572, 3.094, 23.109], [6.76, 9.754, 15.328], [4.321, 5.678, 22.006], [7.823, 4.244, 23.537], [7.823, 7.052, 23.477], [4.322, 1.804, 23.483], [9.761, 6.775, 19.333], [2.57, 4.563, 21.718], [5.878, 5.91, 17.672], [3.122, 2.859, 16.883], [9.572, 4.558, 21.714], [6.071, 3.093, 23.11], [9.572, 8.343, 23.107], [4.534, 0.663, 19.93], [0.821, 7.052, 23.48], [4.322, 0.432, 22.01], [2.565, 7.089, 21.522], [4.294, 6.105, 19.919], [0.822, 1.803, 23.482], [7.727, 0.555, 19.896], [4.351, 4.437, 17.128], [7.595, 10.015, 17.155], [2.573, 1.841, 21.528], [6.045, 8.752, 18.51], [6.163, 1.929, 19.35], [2.571, 3.095, 23.111], [1.067, 8.337, 16.819], [4.599, 4.319, 15.061], [9.502, 1.397, 19.36], [6.072, 4.561, 21.718], [6.072, 7.087, 21.524], [1.203, 9.769, 18.176], [10.366, 2.517, 17.943], [8.508, 1.046, 16.093], [7.938, 2.908, 18.789], [7.822, 0.428, 22.009], [0.82, 5.68, 22.006], [7.84, 6.205, 19.849], [4.781, 1.683, 14.749], [7.821, 1.802, 23.478], [0.822, 0.431, 22.01], [0.821, 6.502, 14.87], [7.823, 5.678, 22.007], [9.574, 7.086, 21.524], [6.071, 8.344, 23.106], [2.572, 9.815, 21.719], [9.889, 4.978, 14.035], [0.862, 0.652, 19.839], [2.974, 5.831, 17.562], [7.256, 1.174, 14.212], [3.841, 9.596, 15.899], [10.256, 1.695, 16.14], [10.335, 2.496, 12.048], [5.361, 7.198, 15.244], [2.967, 0.424, 17.955], [2.706, 2.251, 19.249], [0.578, 4.263, 11.981], [9.933, 3.408, 15.577], [0.341, 1.298, 13.378], [5.961, 0.697, 17.727], [5.179, 8.975, 14.812], [4.539, 9.92, 18.515], [2.791, 7.305, 15.709], [10.311, 9.351, 14.414]]}, "structure_after_r2SCAN": {"cell_angstrom": [10.5, 10.5, 29.0], "elements": "Si O Si O O O O O O Si O O O O Si Si O Si O Si O O O O Si O Si Si O O Si O O Si Si Si O O O Si O Si O O O Si Si Si Si O O O O O O O O O O O Si Si O O Si O O Si O O O O Hf O O O O O O O O O O O Hf Hf Hf O Hf O O O O O Hf Hf O O Hf O Hf O O O Hf O O O O Hf Hf O O Hf O O O O Hf Hf O O Hf Hf O O Hf O O Hf O O O Hf Hf O O O Hf O Hf O Hf O Ca O O Ca O Ga Ga O O Ca O O O O Ga Ga Ca O", "tags": "111010101100101011100001100001100000100110101101111001101110001000011100111121222112111212221112212122221211222122212111211211122111122112212222111111111111111111", "positions_angstrom": [[4.862, 9.723, 11.911], [10.328, 1.34, 10.576], [1.272, 8.324, 10.968], [9.895, 1.526, 6.392], [7.691, 10.081, 10.177], [2.95, 8.216, 5.67], [4.356, 8.97, 13.23], [3.954, 6.67, 9.094], [8.745, 2.944, 12.673], [10.5, 10.163, 13.061], [7.539, 0.433, 5.623], [5.524, 9.154, 5.595], [1.338, 6.911, 11.784], [8.316, 4.594, 8.035], [7.773, 9.503, 11.66], [4.426, 3.384, 8.917], [3.609, 2.895, 12.858], [7.199, 4.596, 9.193], [2.145, 2.242, 10.69], [0.412, 2.685, 6.935], [1.203, 8.597, 7.581], [1.874, 0.763, 8.559], [1.94, 2.366, 6.518], [7.185, 6.082, 9.873], [8.025, 6.374, 11.231], [10.326, 4.081, 6.37], [7.068, 9.426, 6.065], [8.041, 10.284, 8.664], [0.317, 2.795, 8.564], [5.004, 8.83, 10.522], [4.918, 3.015, 13.857], [9.375, 7.399, 7.615], [2.1, 6.208, 7.164], [9.219, 7.242, 5.998], [4.06, 9.236, 6.324], [2.875, 1.327, 7.369], [1.585, 0.485, 15.782], [3.12, 4.274, 8.589], [8.546, 5.795, 5.672], [7.463, 3.698, 12.039], [6.421, 10.117, 12.333], [1.636, 7.568, 6.391], [7.5, 5.304, 12.362], [5.764, 4.244, 8.564], [7.486, 3.549, 10.421], [3.585, 2.13, 11.421], [8.265, 1.59, 6.5], [3.99, 8.294, 9.36], [0.638, 5.604, 11.064], [4.599, 2.946, 10.457], [7.831, 7.899, 11.69], [0.289, 7.352, 5.465], [3.415, 0.221, 6.325], [9.554, 5.953, 10.969], [2.556, 8.641, 10.046], [9.588, 9.929, 8.329], [6.234, 3.029, 12.852], [4.049, 0.586, 11.57], [8.94, 10.209, 12.501], [7.849, 1.303, 8.079], [10.303, 8.498, 8.378], [2.657, 5.803, 8.638], [1.359, 5.687, 9.614], [7.112, 9.356, 7.697], [8.732, 4.411, 6.491], [4.313, 8.902, 7.875], [8.168, 8.371, 5.463], [1.023, 1.731, 9.583], [1.037, 9.542, 11.979], [0.012, 8.212, 9.945], [4.19, 2.051, 8.015], [7.878, 3.098, 5.999], [7.378, 6.447, 15.701], [5.225, 3.187, 18.544], [1.229, 5.482, 19.548], [10.069, 5.531, 17.316], [1.231, 4.042, 23.2], [3.515, 8.496, 18.496], [4.732, 4.042, 23.2], [1.232, 9.291, 23.201], [9.984, 1.633, 21.191], [8.645, 7.779, 16.865], [8.808, 6.797, 14.388], [8.232, 9.29, 23.2], [10.378, 7.616, 15.433], [3.488, 0.95, 15.882], [6.454, 6.782, 19.022], [4.734, 9.29, 23.2], [2.874, 6.728, 19.018], [6.483, 9.608, 21.381], [6.481, 1.635, 21.191], [9.984, 9.607, 21.38], [1.035, 7.986, 19.031], [7.966, 4.52, 15.643], [9.303, 3.756, 16.943], [2.982, 8.14, 22.771], [4.729, 6.85, 23.138], [10.008, 10.074, 17.761], [9.983, 2.891, 22.773], [7.165, 9.515, 15.163], [4.733, 5.476, 21.67], [8.235, 4.041, 23.201], [8.235, 6.849, 23.141], [4.734, 1.601, 23.148], [10.143, 6.568, 19.006], [2.982, 4.36, 21.382], [6.289, 5.689, 17.368], [3.418, 2.768, 16.661], [9.984, 4.355, 21.378], [6.483, 2.89, 22.774], [9.984, 8.14, 22.772], [4.971, 0.426, 19.584], [1.233, 6.849, 23.145], [4.734, 0.228, 21.675], [2.977, 6.886, 21.187], [4.702, 5.943, 19.57], [1.234, 1.6, 23.146], [8.125, 0.326, 19.512], [4.681, 4.326, 16.964], [7.991, 9.836, 17.01], [2.984, 1.638, 21.193], [6.426, 8.578, 18.175], [6.534, 1.743, 19.045], [2.983, 2.892, 22.775], [1.529, 8.2, 16.459], [4.905, 4.229, 14.904], [9.892, 1.229, 19.026], [6.484, 4.358, 21.383], [6.484, 6.884, 21.189], [1.594, 9.592, 17.884], [10.775, 2.34, 17.628], [8.818, 0.976, 15.931], [8.325, 2.741, 18.493], [8.234, 0.226, 21.673], [1.232, 5.477, 21.671], [8.234, 5.982, 19.516], [5.064, 1.569, 14.585], [8.233, 1.599, 23.143], [1.234, 0.228, 21.674], [1.01, 6.297, 14.626], [8.235, 5.475, 21.671], [9.986, 6.883, 21.189], [6.483, 8.141, 22.771], [2.984, 9.612, 21.384], [9.873, 4.885, 13.914], [1.218, 0.46, 19.539], [3.306, 5.712, 17.276], [7.434, 1.084, 14.181], [4.393, 9.568, 16.027], [10.601, 1.504, 15.74], [10.428, 2.454, 12.036], [5.61, 7.056, 14.997], [3.234, 0.368, 17.758], [3.015, 2.158, 19.003], [0.656, 4.219, 11.912], [10.334, 3.246, 15.282], [0.359, 1.222, 13.363], [6.368, 0.584, 17.396], [5.497, 8.863, 14.753], [4.883, 9.756, 18.047], [3.048, 6.958, 15.308], [10.438, 9.27, 14.362]]}, "run_times": ["melt and quench of 2 cells with the learned potential PET-MAD, 64 runs (162 atoms): 1,924 to 5,153 s each on 4 vCPUs (AMD EPYC, Intel Xeon).", "r²SCAN relaxation, 127 runs (162 atoms): 104 to 951 s each on 16 vCPUs (AMD EPYC, Intel Xeon).", "HSE06 single point, 4 runs (162 atoms): 453 to 1,264 s each on 16 vCPUs (AMD EPYC, Intel Xeon)."]}